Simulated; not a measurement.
{"formula": "ZrAu4Al3", "space_group": "R-3m", "property": "electric field gradients and quadrupole couplings", "method": {"name": "r²SCAN", "program": "dft", "known_error": "These runs use's own PAW data, which differ from the ground state's."}, "notes": ["The gradients are for atoms at rest. Vzz is the tensor's principal value of largest size. A coupling is the size of eQVzz/h, for the isotope's tabulated quadrupole moment Q (Stone, IAEA, INDC(NDS)-0833, 2021). A site's number counts its element's sites in the structure's order.", "Spin–orbit coupling is left out, which can move the gradients at and beside Au. In our tests it moved some heavy elements' by next to nothing, and Bi's in Bi₂Se₃ by over half."], "caution": "Some of these results are doubtful; see the notes after them.", "values": {"sites": {"Zr": {"Vzz_1e21_V_per_m2": 0.03}, "Au1": {"Vzz_1e21_V_per_m2": -5.93, "asymmetry": 0.0, "Vzz_axis": "along c (towards a neighbouring Al)", "isotope": "197Au", "quadrupole_coupling_size_MHz": 78.5, "highest_NQR_line_MHz": 39.2}, "Au2": {"Vzz_1e21_V_per_m2": 16.0, "asymmetry": 0.0, "Vzz_axis": "along c (towards a neighbouring Al)", "isotope": "197Au", "quadrupole_coupling_size_MHz": 212, "highest_NQR_line_MHz": 106}, "Al1": {"Vzz_1e21_V_per_m2": 0.48, "asymmetry": 0.0, "isotope": "27Al", "quadrupole_coupling_size_MHz": 1.7, "highest_NQR_line_MHz": 0.51}, "Al2": {"Vzz_1e21_V_per_m2": 2.77, "asymmetry": 0.0, "isotope": "27Al", "quadrupole_coupling_size_MHz": 9.81, "highest_NQR_line_MHz": 2.94}}}, "structure": {"cell": {"a": 4.4, "c": 24.586}, "sites": [["Zr", "3a", 0, 0, 0], ["Au", "6c", 0, 0, 0.13], ["Au", "6c", 0, 0, 0.3912], ["Al", "3b", 0, 0, 0.5], ["Al", "6c", 0, 0, 0.2527]], "relaxed_in": "r²SCAN", "starting_structure": "a calculated one from the Alexandria database"}, "ground_state": {"method": "r²SCAN", "program": "dft", "energy_above_hull_meV_per_atom": 71, "magnetic_order": "none"}, "notes_on_the_results": {"notes": ["By Löwdin's projections in the DFT code, Au1's d orbitals hold 9.62 electrons, and dxy + dx²−y² − (dxz + dyz)/2 − dz² is −0.03, with z along the axis of Vzz; Au2's d orbitals hold 9.55 electrons, and dxy + dx²−y² − (dxz + dyz)/2 − dz² is −0.02, with z along the axis of Vzz. These counts move charge from anions to cations, so they compare only between sites with like neighbours, and to about 0.03 electron. A positive imbalance makes Vzz more positive, but uneven p orbitals, which aren't counted, often outweigh it.", "The gradient at Au1 and Au2 is less sure than the known error says. Those of linear gold(I) were 11 to 38% too small, and those of square-planar gold(III) up to 1.9 mm/s off, most of all where the measured one is near zero.", "At Zr, Al1 and Al2, a coarser mesh of k-points may change the gradient by up to a quarter, or by 0.04 × 10²¹ V/m² where it is small.", "At Zr the asymmetry comes out as 0.00, and 91Zr's coupling and highest NQR line as 0.111 and 0.033 MHz. Only Vzz is given as a value, and it shows only that the gradient is near zero, since in a metal so small a one may be mostly the k-mesh's noise."]}, "run_times": {"this_property": ["r²SCAN single point with electric field gradients (8 atoms, 3,200 k-points): 2.2 min on 4 vCPUs (Intel Xeon).", "r²SCAN single point with electric field gradients on a coarser k-mesh as a check (8 atoms, 1,350 k-points): 29 s on 4 vCPUs (Intel Xeon).", "r²SCAN single point (8 atoms, 722 k-points): 35 s on 4 vCPUs (Intel Xeon).", "Together these used 13 vCPU-minutes."]}}